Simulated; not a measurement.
{"formula": "SrAu2O4", "space_group": "I4_1/a", "property": "point defect", "of": {"defect": "Y on Sr's site"}, "method": {"name": "r²SCAN supercell at one k-point, searched from several starting structures in PBEsol, corrected for its size, and set against HSE06's band edges", "program": "VASP 6.6.1, with our DFT code for the band edges and the permittivity, and pydefect 0.10.1 for the correction", "known_error": "Twenty donors' levels were 0.15 eV from measured ones on average, but the seven deeper than 0.1 eV were 0.4 off and the worst 1.4; formation energies were 0.5 eV off for Schottky and Frenkel pairs, nearly all in halides, and a like calculation of neutral oxygen vacancies was 0.8 eV off."}, "notes": ["Charges from +1 to −1 were calculated, in a supercell of 70 atoms whose images lie 10.2 Å apart. There, at one mean-value k-point, away from Γ, VASP relaxed ten defect structures with PBEsol, and then, with r²SCAN, the best at each charge that the defect held. A relaxation stops, often at its first step in the second functional, once it is predicted to gain under 4 meV more in the first or 8 meV in the second, and that gain is counted. One that runs out of steps may have up to 50 meV left. The size correction (after Kumagai and Oba) uses a static permittivity of 8.9 to 10.8 by axis.", "Only the nearest neighbours are listed, so longer bonds may be left out. Where Y has a partly filled d shell, its levels are less sure, since r²SCAN misplaces such a shell. HSE06 often makes so wide a gap too narrow, by a few tenths of an eV or, in the widest, by over 2 eV, so levels may lie further from one edge or both than is given, and one just inside the true gap may be missed. The edges' error also passes into the formation energies of charged states, and of those with a shallow or localised carrier.", "The remaining notes are on the crystal's structure and ground state.", "In our tests on compounds of Rh, Ir, Pd, Pt or Au with oxygen or a halogen, the gap in r²SCAN was typically 30 to 50% narrower than HSE06's, which may itself be too wide.", "With spin–orbit coupling a gap in r²SCAN is usually too narrow, so it needn't be nearer the real one than the gap without."], "caution": "Some of these results are doubtful; see the notes after them.", "values": {"host_band_gap_eV": 3.25, "stable_charges": [1, 0], "further_charges_may_be_stable": true, "transition_levels": [{"charges": "+1/0", "above_valence_band_eV": null, "below_conduction_band_eV": null}], "formation_energy_with_fermi_level_at_valence_band_top_eV": {"+1": -0.72, "0": null}, "formation_energy_with_fermi_level_in_mid_gap_eV": 0.91, "growth_for_these_energies": {"chemical_potentials_from_elements_at_0_K_eV": {"Y": -8.36, "Sr": -5.19}, "in_equilibrium_with": ["elemental Au", "solid Sr₅Au₂O₈ from the Materials Project", "solid Y₂O₃ from the Materials Project"]}, "unpaired_electrons": {"+1": 0, "0": 1}}, "structure": {"origin_choice": 2, "cell": {"a": 6.213, "c": 10.188}, "sites": [["Sr", "4a", 0, 0.25, 0.125], ["Au", "8d", 0, 0, 0.5], ["O", "16f", 0.151, 0.4692, 0.3268]], "relaxed_in": "r²SCAN", "starting_structure": "a measured one from the Crystallography Open Database"}, "ground_state": {"method": "r²SCAN", "program": "our DFT code", "energy_above_hull_meV_per_atom": 0, "magnetic_order": "none"}, "notes_on_the_results": {"notes": ["Aligned by the mean electrostatic potential, HSE06's valence-band top lies 0.92 eV below r²SCAN's, and its conduction-band bottom 0.43 eV above r²SCAN's, whose gap is 1.90 eV with the supercell's settings. These values leave out spin–orbit coupling, which narrows the ground state's gap by 0.11 eV. Unless it is said below, a deep level stays put while those edges move, so its depth changes by that edge's shift.", "It isn't known whether the defect can turn negative.", "At a charge of +1, it has 8 O at 2.40 to 2.51 Å, where Sr had 8 O at 2.61 to 2.64 Å. At a charge of 0 the defect has the localised electron. 40% of its orbital is on one Au, with 43% in all on four O nearby. The Au's 4 bonds to O, of 2.02 Å, lengthen by between 0.09 and 0.15 Å.", "By these energies the crystal can't form from O₂ at 1000 K and 1 bar (−1.10 eV for O), so the growth that needs the least of that gas is taken, whether or not it is the best.", "The following capture's numbers are only for information, and aren't settled, since the energy of one of its two charges isn't. At a charge of 0 the defect can capture a hole from the valence-band top, which frees 2.53 eV. The atoms then move, by 2.2 amu^½ Å in mass-weighted distance, and give 0.58 eV to phonons, so the emission peaks at 1.95 eV. Of that relaxation, 0.10 eV is the correction for the cell's size, mostly for the ions' polarisation beyond it. The motion and its forces are only those within the cell. By the forces that set off that motion, the phonons' mean energy is 51 meV, and so the Huang–Rhys factor is 11. That makes the band 0.41 eV wide at half its height in the cold, and 0.47 eV at 300 K. The two states' parabolas cross 1.6 eV up, which is the classical barrier to capture without light. Any error in HSE06's gap passes into these energies.", "At a charge of −1 the extra electrons spread widely from each of the search's usual starting structures that settled in PBEsol, whose conduction band lies too low. So four distorted starting structures were relaxed again at a k-point where that band lies 0.13 eV higher. None gave a settled structure with those electrons localised in the gap. A DX centre isn't ruled out.", "At a charge of 0 the electron is loosely trapped. In our tests such ones came out up to 1.1 eV deeper than in HSE06, so that charge's energy and levels aren't settled.", "These numbers aren't settled, and are only for information. With the Fermi level at the valence-band top, the formation energy came out at 1.81 eV at a charge of 0. A localised carrier's energy is from an orbital of the distorted cell without it, and moves with its band edge from r²SCAN to HSE06. Counted from the valence-band top, the runs put the level (+1/0) at 2.53 eV.", "With the Fermi level less than 0.72 eV above the valence-band top its energy is below zero, so it would form until it had pushed the Fermi level back."]}, "run_times": {"this_property": ["Our DFT code, r²SCAN single point (14 atoms, 4×4×4 k-mesh): 8 s on 4 vCPUs (AMD EPYC).", "Our DFT code, HSE06 single point with band energies (14 atoms, 4×4×4 k-mesh, bands at 2 k-points): 44 s on 16 vCPUs (AMD EPYC).", "Our DFT code, r²SCAN single point with band energies (14 atoms, 5×5×5 k-mesh, bands at 4 k-points): 10 s on 4 vCPUs (AMD EPYC).", "Our DFT code, r²SCAN DFPT Γ-point phonons, permittivity and Born charges with their ground state (14 atoms, 75 k-points, further k-points of its own for the field's response): 20 s on 16 vCPUs (AMD EPYC).", "pydefect, finite-size charge corrections, 16 runs: 2 to 3 s each on 4 vCPUs (AMD EPYC), summing to 37 s.", "Its runs, timed or not, include those on the perfect crystal, and any on an element, but not those behind its hull of competing phases."]}}